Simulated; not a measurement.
{"formula": "NaPa2UO8", "space_group": "F222", "property": "electric field gradients and quadrupole couplings", "method": {"name": "r²SCAN", "program": "dft", "known_error": "In our tests on 74 crystals, none a known magnet or with a U, 83 quadrupole couplings lay typically 10% from the measured ones, but small ones can be far off, and in four salts with nearly degenerate d orbitals Fe's Mössbauer splittings were mostly 1.6 to 3 times too large."}, "notes": ["The gradients are for atoms at rest. Vzz is the tensor's principal value of largest size. A coupling is the size of eQVzz/h, for the isotope's tabulated quadrupole moment Q (Stone, IAEA, INDC(NDS)-0833, 2021). A site's number counts its element's sites in the structure's order.", "Spin–orbit coupling is left out, which can move the gradients at and beside Pa and U. In our tests it moved some heavy elements' by next to nothing, and Bi's in Bi₂Se₃ by over half.", "The gradients are those of the magnetic state, whose order, uneven filling of the orbitals or slight distortion can give a site a gradient or an asymmetry that the structure's symmetry forbids. Where it makes a site's atoms differ, the largest is given. An NQR line leaves out the hyperfine field of that order, which would split it.", "The remaining notes are on the crystal's structure and ground state.", "Few compounds of Pa have been made, so a missing competing phase is likelier than usual.", "A partly filled 5f shell has several states in r²SCAN, and a calculation can end in one that is up to 0.1 eV per atom above the lowest, with another gap and another ranking of the magnetic orders. An order of the 5f electrons can distort a crystal far more here than it really does: in our tests it strained a cubic one by 3.5%.", "The ground state's moments on uranium are the spins alone, without the orbital moments that spin–orbit coupling brings. The real moments on uranium, and their order, may be quite different, or they may vanish.", "r²SCAN puts the filled 5f levels of uranium too high and the empty ones too low, so the real gap may be much wider than r²SCAN's, as it was by 1.5 to 2 eV in our tests of three dioxides.", "The ground state's two gaps alone don't show whether spin–orbit coupling has inverted the bands.", "With spin–orbit coupling a gap in r²SCAN is usually too narrow, unless the bands are inverted, so it needn't be nearer the real one than the gap without.", "r²SCAN can choose the wrong magnetic order, or give one to a crystal that really has none."], "caution": "The crystal's structure or ground state is in some doubt; see the notes after the results.", "structure": {"cell": {"a": 7.461, "b": 7.704, "c": 10.69}, "sites": [["Na", "4a", 0, 0, 0], ["Pa", "4b", 0, 0, 0.5], ["Pa", "4c", 0.25, 0.25, 0.25], ["U", "4d", 0.25, 0.25, 0.75], ["O", "16k", 0.0174, 0.2443, 0.6297], ["O", "16k", 0.2346, 0.0162, 0.3705]], "relaxed_in": "r²SCAN", "starting_structure": "a calculated one from the Alexandria database"}, "values": {"sites": {"Na": {"Vzz_1e21_V_per_m2": -0.032, "asymmetry": 0.04, "Vzz_axis": "along b", "isotope": "23Na", "quadrupole_coupling_size_MHz": 0.081, "highest_NQR_line_MHz": 0.041}, "Pa1": {"Vzz_1e21_V_per_m2": null}, "Pa2": {"Vzz_1e21_V_per_m2": null}, "U": {"Vzz_1e21_V_per_m2": null}, "O1": {"Vzz_1e21_V_per_m2": -2.12, "asymmetry": 0.32, "isotope": "17O", "quadrupole_coupling_size_MHz": 1.31, "highest_NQR_line_MHz": 0.386}, "O2": {"Vzz_1e21_V_per_m2": -1.89, "asymmetry": 0.43, "isotope": "17O", "quadrupole_coupling_size_MHz": 1.17, "highest_NQR_line_MHz": 0.339}}}, "ground_state": {"method": "r²SCAN", "program": "dft", "energy_above_hull_meV_per_atom": 9, "magnetic_order": "ferromagnetic", "kind_of_order_is_decided_in_this_method": false}, "notes_on_the_results": {"notes": ["In 10²¹ V/m², Vzz comes out as +26.3 (asymmetry 0.49) at Pa1, −31.5 (asymmetry 0.44) at Pa2 and +36.7 (asymmetry 0.37) at U. That isn't given as a value, since the f shell may be partly filled, and this calculation can't be relied on for which of its orbitals are filled.", "The remaining notes are on the crystal's structure and ground state.", "The crystal's relaxation began in space group I-4m2 with 12 atoms in the primitive cell, and didn't keep that symmetry.", "The magnetic order is undecided, since the lowest states are too close to rank with confidence."]}, "run_times": {"this_property": ["r²SCAN single point with electric field gradients (12 atoms, 245 k-points, spin-polarised): 2.3 min on 4 vCPUs (Intel Xeon)."]}}